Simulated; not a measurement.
{"formula": "MgCoF5", "space_group": "P2_1/c", "property": "magnetic ordering temperature, exchange couplings and magnons", "method": {"name": "r²SCAN+U (U = 2.3 eV on Co) fit to collinear orders' energies, with a classical Monte Carlo", "program": "The DFT code and UppASD 6.0.2", "known_error": "On oxides and fluorides with a U it was mostly too low, and came within a quarter of the measured ordering temperature for 7 of 9 in our first test but only 1 of 11 in a second, where it gave 0.1 to 2 times the measured one, and it was far too high for a ferromagnetic iodide."}, "notes": ["The couplings are from the energies of collinear orders, with the relaxed crystal held. 23 runs were made, in cells of up to 56 atoms. The k-meshes have 20 to 36 points.", "The magnons are from linear spin-wave theory without anisotropy.", "The Curie–Weiss temperature is much rougher than an ordering temperature, and can have the wrong sign where couplings compete.", "A coupling's neighbours are the number of such pairs that an atom of its first site has, on average.", "With the same couplings, quantum spins S would have mean-field and Curie–Weiss temperatures (S + 1)/S times as large as these classical ones.", "With a U the couplings and magnons may still be too strong. Classical spins order too low, which can hide that in the temperature.", "The remaining notes are on the crystal's structure and ground state.", "In our tests on five chlorides and bromides, the gap in r²SCAN with a U was up to 1.5 eV too narrow. We have tested no fluoride, whose gap may be several eV too narrow.", "r²SCAN+U can choose the wrong magnetic order, or give one to a crystal that really has none."], "caution": "Some of these results are doubtful; see the notes after them.", "values": {"neel_temperature_K": 26, "mean_field_temperature_K": 81, "curie_weiss_temperature_K": -85, "model_keeps_the_order": true, "magnon_bandwidth_meV": 11, "fastest_magnon_speed_km_per_s": 5.7, "slowest_magnon_speed_km_per_s": 1.0, "mean_spins_with_what_they_induce_μB": {"Co": 4.0}, "chief_couplings": [{"pair": "Co–Co", "distance_Å": 3.66, "neighbours": 2, "spins": "opposed", "J_meV": -9.9}, {"pair": "Co–Co", "distance_Å": 5.06, "neighbours": 2, "spins": "parallel", "J_meV": -0.11}, {"pair": "Co–Co", "distance_Å": 5.06, "neighbours": 2, "spins": "parallel", "J_meV": -0.04}, {"pair": "Co–Co", "distance_Å": 5.16, "neighbours": 1, "spins": "opposed", "J_meV": -0.15}, {"pair": "Co–Co", "distance_Å": 5.18, "neighbours": 2, "spins": "opposed", "J_meV": -0.2}, {"pair": "Co–Co", "distance_Å": 5.44, "neighbours": 1, "spins": "opposed", "J_meV": -0.19}, {"pair": "Co–Co", "distance_Å": 5.94, "neighbours": 1, "spins": "opposed", "J_meV": -0.08}, {"pair": "Co–Co", "distance_Å": 6.19, "neighbours": 1, "spins": "opposed", "J_meV": -0.8}, {"pair": "Co–Co", "distance_Å": 6.83, "neighbours": 2, "spins": "parallel", "J_meV": -0.02}, {"pair": "Co–Co", "distance_Å": 7.18, "neighbours": 1, "spins": "opposed", "J_meV": 0.0}, {"pair": "Co–Co", "distance_Å": 7.33, "neighbours": 2, "spins": "parallel", "J_meV": -0.08}, {"pair": "Co–Co", "distance_Å": 7.33, "neighbours": 2, "spins": "parallel", "J_meV": 0.0}, {"pair": "Co–Co", "distance_Å": 7.4, "neighbours": 2, "spins": "parallel", "J_meV": -0.01}]}, "structure": {"cell": {"a": 5.061, "b": 9.464, "c": 7.321, "beta": 109.31}, "sites": [["Mg", "4e", 0.0254, 0.0142, 0.2299], ["Co", "4e", 0.3943, 0.2416, 0.6234], ["F", "4e", 0.0882, 0.1172, 0.6021], ["F", "4e", 0.1412, 0.1081, 0.0081], ["F", "4e", 0.2938, 0.6405, 0.3378], ["F", "4e", 0.3284, 0.1769, 0.3557], ["F", "4e", 0.3641, 0.5967, 0.7704]], "relaxed_in": "r²SCAN+U (U = 2.3 eV on Co)", "starting_structure": "a calculated one from the Alexandria database"}, "ground_state": {"method": "r²SCAN+U", "program": "dft", "energy_above_hull_meV_per_atom": 48, "magnetic_order": "antiferromagnetic"}, "notes_on_the_results": {"notes": ["They are fitted to E = −Σ J e·e over pairs of unit vectors, so a positive J favours parallel spins. There are 14 couplings, out to 7.4 Å, which take in those of longer bonds. Of the couplings, 1 is too small to tell from none, and taken as none. The fit has no separate term for one bond within that reach, at 7.16 Å, so its coupling is either missing or taken in by others. The fit misses the energies by 0.00 meV per spin, where those energies span 21 meV per spin.", "All of one atom's couplings add up to: Co +21.0 meV. In such a sum each counts as positive where it favours this order. In the model, parallel spins lie 21 meV per spin above this order, with the structure held.", "In the model this order is stable against every small turn, so no spiral, canting or other order lies lower.", "In one direction its order has next to no stiffness, since its layers or chains are hardly coupled or since couplings cancel, and a lone layer or chain of such spins never quite orders. So the Monte Carlo's figure is only an estimate: the temperature at which the order spreads across the finite sample that was simulated, or across one of its layers. Whether and where the real crystal orders would depend on its anisotropy and on quantum fluctuations, which are left out.", "The remaining notes are on the crystal's structure and ground state.", "Another structure of this formula, one built by analogy with a form of ZnCoF₅, in space group P-1, lies 14 meV per atom below the crystal."]}, "run_times": {"this_property": ["r²SCAN+U single point, 23 runs (spin-polarised): from 12 s (28 atoms, 36 k-points) to 41 s (56 atoms, 20 k-points) on 16 vCPUs, summing to 8.6 min.", "UppASD, classical Heisenberg Monte Carlo temperature scan with the model's ground state and spin waves (4 spins and 42 couplings per cell, supercells of some thousands of spins): 16 s on 16 vCPUs (Intel Xeon).", "Together these used 2.4 vCPU-hours."]}}